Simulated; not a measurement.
{"formula": "Tl2YScTe4", "space_group": "P2/m", "property": "refractive index and optical absorption", "method": {"name": "r²SCAN with spin–orbit coupling, by independent particles, with the shift that would give HSE06's gap without the coupling, and without excitons, local fields or phonons", "program": "dft", "known_error": "In our tests it missed 15 measured gaps of compounds of Tl, Pb or Bi by 0.4 eV on average, mostly too low, and eight refractive indices were 4% too high."}, "notes": ["Each transition is smeared by 0.1 eV, which limits how well an onset is placed.", "The remaining notes are on the crystal's structure and ground state.", "The ground state's two gaps alone don't show whether spin–orbit coupling has inverted the bands.", "With spin–orbit coupling a gap in r²SCAN+rVV10 is usually too narrow, unless the bands are inverted, so it needn't be nearer the real one than the gap without."], "caution": "Some of these results are doubtful; see the notes after them.", "structure": {"cell": {"a": 7.493, "b": 4.321, "c": 8.44, "beta": 107.15}, "sites": [["Tl", "1a", 0, 0, 0], ["Tl", "1e", 0.5, 0.5, 0], ["Y", "1f", 0, 0.5, 0.5], ["Sc", "1g", 0.5, 0, 0.5], ["Te", "2m", 0.248, 0, 0.7129], ["Te", "2n", 0.2744, 0.5, 0.2927]], "relaxed_in": "r²SCAN+rVV10", "starting_structure": "a calculated one from the Alexandria database"}, "values": {"refractive_index_at_long_wavelengths": 3.16, "electronic_permittivity": 9.97, "refractive_index_at_589_nm": 3.95, "refractive_index_at_589_nm_by_polarisation": {"along b": 3.89, "at 8° from a": 3.94, "nearly perpendicular to the ab plane": 4.03}, "birefringence_at_long_wavelengths": 0.114, "birefringence_at_589_nm": 0.137, "abbe_number": null, "onset_of_direct_absorption_at_1_per_μm_eV": 1.61, "onset_above_band_gap_eV": 1.09, "onset_of_direct_absorption_at_10_per_μm_eV": 2.2, "direct_absorption_at_589_nm_per_μm": 6.8, "efficiency_of_an_ideal_solar_cell_0.5_μm_thick_by_direct_absorption_percent": 6.5}, "ground_state": {"method": "r²SCAN+rVV10", "program": "dft", "energy_above_hull_meV_per_atom": 8, "magnetic_order": "none"}, "notes_on_the_results": {"notes": ["Every transition is moved up by 0.32 eV, which without the coupling would make the least direct gap 0.76 eV, as in HSE06. The coupling narrows r²SCAN's least direct gap by 0.13 eV, to 0.31 eV, which the shift makes 0.63 eV. It narrows r²SCAN's band gap by 0.13 eV, and the same change turns the 0.66 eV in HSE06 into 0.53 eV.", "Direct absorption that is under 1 per μm, but can still matter in a thick piece, begins at the least direct gap of 0.63 eV. The absorption at 589 nm is rough: near that height above the edge, a sum on this k-mesh without the coupling is up to 20% off the converged absorption. The absorption that is given below without the coupling is the converged one.", "The polarisations' onsets lie close together: their spread, from where one reaches 1 per μm to where all do, is 0.06 eV.", "Up to 8 eV, the mean ε₂, smoothed by 0.1 eV, has a peak of 16 at 3.9 eV.", "Light of 589 nm lies above the direct gap, so the index there is the real part of a complex one, which we haven't tested and which can change fast with the wavelength. The mean index rises by 0.3759 from 656 to 486 nm, for an Abbe number of 7.9, which doesn't count, since the crystal absorbs at or near those wavelengths.", "Sunlight (AM1.5G) offers 65.9 mA/cm² above the band gap of 0.53 eV, of which a film 500 nm thick on a mirror, with no reflection at its front, absorbs 28.7 by direct transitions. With only the radiative loss of a perfect absorber with that gap, a film's efficiency would be 6.5%. That is as uncertain as the absorption near the edge.", "Without the coupling, by the same functional and shift, absorption would reach 1 per μm at 1.80 eV, which is 1.14 eV above its band gap of 0.66 eV; the spread between polarisations would be 0.31 eV; at 589 nm the absorption would be 2.4 per μm and the index 3.79; a film's efficiency would be 7.1%.", "The shift exceeds the unshifted direct gap with the coupling, so the strength of the absorption near the edge is uncertain.", "The remaining notes are on the crystal's structure and ground state.", "In r²SCAN+rVV10, a gap as narrow as this crystal's is often half the real one, or less."]}, "run_times": {"this_property": ["r²SCAN single point, 2 runs (8 atoms): 9 s (144 k-points) and 13 s (36 k-points) on 4 vCPUs.", "r²SCAN single point with band energies (8 atoms, 96 k-points, bands at 169 k-points): 6 s on 16 vCPUs (AMD EPYC).", "r²SCAN single point with band energies, 2 runs (8 atoms, 96 k-points): 17 s (bands at 20 k-points) and 32 s (bands at 47 k-points) on 4 vCPUs (Intel Xeon).", "HSE06 single point with band energies (8 atoms, 72 k-points, bands at 5 k-points): 21 s on 16 vCPUs (AMD EPYC).", "r²SCAN+SOC single point with band energies (8 atoms, 60 k-points, with a search for the band edges over many further k-points): 8 s on 16 vCPUs (AMD EPYC).", "r²SCAN+SOC ground state and band symmetries (8 atoms, 96 k-points): 76 s on 16 vCPUs (Intel Xeon).", "r²SCAN+SOC single point with independent-particle optics (8 atoms, 180 k-points, 1,440-point k-mesh for the optics, 224 bands): 4.4 min on 16 vCPUs (AMD EPYC).", "r²SCAN single point with independent-particle optics (8 atoms, 180 k-points, 1,440-point k-mesh for the optics, 112 bands): 32 s on 16 vCPUs (AMD EPYC).", "r²SCAN single point with independent-particle optics (8 atoms, 140 k-points, 70-point k-mesh for the optics, 112 bands, k·p interpolation between the k-points): 42 s on 4 vCPUs (AMD EPYC).", "Together these used 1.9 vCPU-hours."]}}